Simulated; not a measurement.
{"material": "amorphous SiO₂/largely crystalline HfO₂ with an oxide layer of 50% Ba and 50% Sr", "family": "dipole layers between amorphous silica and largely crystalline hafnia", "design": {"dopant": "Ba", "codopant": "Sr", "share": 50}, "added_cations_1e14_per_cm2": {"Ba": 3.63, "Sr": 3.63}, "method": "Learned potentials made this structure. NEP89 quenched the two films, and PET-MAD relaxed them, and then, with every mass set to 25 u, melted the middle of the stack at 5000 K, held it at 3200 K for 4.5 ps, cooled it to 1400 K in 9 ps and then to 100 K, and relaxed it. r²SCAN at 500 eV (PAW, Γ point, dipole correction) then relaxed it for up to 12 steps, towards 0.12 eV/Å. Atoms tagged 0 stayed where the potentials put them, and those tagged 2 moved as one body. The undoped stacks' and crystalline oxides' values were calculated beforehand in the DFT code, with the same PAW files. A threshold shift is the vacuum step of a blank, which is the same stack with a layer of HfO₂, less this stack's.", "check_against_measurements": "This method missed its check: for six elements, differences between mean shifts were 0.32 V off, where 0.25 was allowed and predicting no change gives 0.44. That supports a large change's direction, and not its size. The other quantities are unchecked. No measured shift was compared for Ba. Measured with Sr alone, in other stacks: the most negative of five caps of unknown dose (Kirsch et al., Applied Physics Letters, 2008), whose shifts were 0.25 to 0.6 V in size (Sivasubramani et al., VLSI Symposium 2007).", "limits": "There is no silicon channel, gate metal or fixed charge, and the layer was put at the interface by hand. The potentials have no explicit long-range electrostatics. PET-MAD's energies favour large dipoles more than r²SCAN's do, so it probably exaggerates differences between layers. The slab's free faces can set its gap. The melt's height is fixed by an assumed volume for each oxide, which the added thickness mostly repeats.", "note": "This is one small glass. Its step scatters from glass to glass by 0.6 to 1.2 V, depending on the layer, so only the mean of many is a prediction. A state's shares are as the DFT code divides it among the atoms, and another division would give other shares.", "zero_of_the_shifts": "The blank only adds HfO₂ to HfO₂, which should shift nothing, yet its vacuum step lies 0.26 ± 0.05 V from that of the stack with no layer, for an unknown cause. So the zero of these shifts is unsure by about that much, and those from the blank were mostly more negative than the measured ones.", "threshold_shift_of_all_cells_V": {"mean": -1.174, "standard_error": 0.09, "cells": 127, "mean_from_the_stack_with_no_layer": -0.912}, "r2SCAN": {"vacuum_step_hafnia_less_silica_eV": 0.23, "slab_gap_eV": 3.258, "highest_filled_state_shares": {"Si": 0.0, "O": 0.94, "Hf": 0.05, "Sr": 0.0, "Ba": 0.01}, "lowest_empty_state_shares": {"Si": 0.36, "O": 0.61, "Hf": 0.0, "Sr": 0.02, "Ba": 0.0}, "threshold_shift_V": -0.851, "largest_force_left_eV_per_angstrom": 0.06, "dopants": {"Ba": {"effective_coordination_number": 5.87, "oxygen_bond_angstrom": 2.693, "share_of_its_oxygens_on_Si": 0.65, "share_of_its_oxygens_on_Hf": 0.43}, "Sr": {"effective_coordination_number": 5.59, "oxygen_bond_angstrom": 2.538, "share_of_its_oxygens_on_Si": 0.84, "share_of_its_oxygens_on_Hf": 0.26}}, "Si_O_Si_bridges": 40, "oxygens_on_one_Si": 16, "O_O_bonds": 0}, "structure_from_the_learned_potentials": {"cell_angstrom": [10.5, 10.5, 30.0], "elements": "Si O O Si Si O O O O Si O O O Si O Si O Si O O O O Si O Si Si Si Si O O Si O O O Si Si Si Si O O O O Si O O O Si O O O O O O O O Si O O O O O O O O O Si O Si O Si O Si O O O Hf O O Hf O Hf Hf Hf O O Hf Hf O Hf O O O Hf O Hf O O O O O Hf Hf O O Hf O Hf O O O O O O Hf Hf O O Hf O O O O O Hf O Hf O O O Hf O Hf O O O Hf Hf O O Hf O O O O O Sr O O Ba Sr O Ba Ba O O Ba O O Sr Sr", "tags": "0111101011101010110111000111001100110100100001010011111111011110001000012122112121212112222112111121222122111121111221221211222222122112121121211111111111111111", "positions_angstrom": [[6.169, 8.598, 8.743], [9.343, 9.76, 12.595], [9.75, 3.25, 9.731], [10.026, 10.107, 11.211], [6.285, 6.292, 13.895], [3.147, 6.063, 6.984], [5.237, 3.056, 15.263], [7.966, 6.501, 6.24], [5.514, 8.164, 10.206], [6.366, 9.14, 14.419], [8.308, 2.779, 14.379], [3.481, 0.656, 8.403], [8.803, 3.882, 11.988], [1.668, 5.991, 7.674], [7.261, 10.384, 14.867], [1.436, 3.488, 6.374], [1.024, 0.232, 11.536], [1.527, 1.492, 12.428], [7.749, 8.847, 8.934], [9.616, 1.273, 17.199], [4.986, 1.202, 10.42], [1.208, 7.566, 11.7], [9.06, 3.06, 6.72], [9.16, 4.525, 7.365], [2.323, 1.757, 8.591], [10.205, 3.811, 11.161], [10.412, 2.677, 17.409], [1.528, 6.292, 10.686], [2.502, 4.258, 5.361], [5.231, 5.897, 5.584], [8.818, 7.867, 9.723], [7.284, 5.093, 13.502], [0.892, 1.212, 9.112], [1.892, 6.64, 9.153], [5.254, 8.224, 11.826], [8.664, 4.153, 13.658], [6.396, 6.218, 6.727], [2.616, 7.226, 12.556], [6.425, 4.864, 7.665], [9.197, 1.808, 7.754], [0.8, 2.902, 11.888], [5.918, 7.503, 7.583], [6.14, 3.351, 7.088], [2.119, 2.193, 7.038], [5.834, 2.175, 8.157], [2.976, 2.822, 9.664], [3.899, 4.96, 6.011], [6.017, 9.331, 12.748], [10.445, 3.09, 5.78], [4.702, 3.563, 6.339], [2.862, 5.88, 11.555], [3.124, 1.842, 12.142], [3.68, 8.382, 12.143], [0.306, 5.272, 10.859], [5.642, 6.726, 12.432], [4.006, 2.482, 10.912], [5.036, 3.577, 11.398], [9.189, 0.779, 10.356], [7.493, 2.953, 6.205], [5.773, 7.081, 18.844], [8.241, 7.07, 10.978], [10.05, 8.857, 10.133], [9.882, 5.069, 14.079], [9.209, 6.753, 8.571], [0.376, 6.528, 6.753], [5.028, 0.92, 8.822], [7.104, 7.613, 14.393], [9.854, 1.72, 9.236], [5.696, 10.062, 8.322], [9.309, 6.097, 7.123], [1.32, 4.409, 7.734], [4.915, 4.442, 15.986], [7.341, 10.142, 22.821], [7.755, 8.917, 18.821], [2.088, 2.407, 24.586], [5.592, 3.778, 23.111], [3.411, 5.945, 19.197], [0.344, 3.255, 18.959], [3.843, 6.362, 24.214], [2.061, 8.504, 20.933], [2.091, 3.777, 23.113], [2.233, 10.057, 19.563], [9.091, 9.029, 23.114], [3.809, 0.77, 19.209], [5.594, 5.217, 24.637], [7.507, 2.462, 20.499], [0.104, 7.457, 20.529], [7.34, 7.617, 22.63], [0.343, 6.364, 24.214], [0.338, 7.616, 22.629], [9.091, 7.658, 24.587], [8.785, 6.349, 17.825], [10.291, 7.339, 17.172], [5.593, 10.467, 24.637], [2.103, 4.639, 18.245], [2.131, 0.911, 21.086], [1.254, 6.023, 16.957], [9.304, 3.852, 17.213], [2.088, 7.657, 24.589], [0.636, 5.792, 19.48], [2.09, 9.028, 23.115], [7.343, 6.363, 24.213], [3.836, 7.616, 22.63], [0.554, 0.576, 19.169], [0.341, 1.114, 24.211], [0.341, 10.141, 22.823], [0.45, 2.066, 20.641], [5.903, 4.676, 17.233], [9.106, 1.095, 20.782], [0.239, 8.571, 18.761], [0.337, 2.365, 22.627], [8.827, 6.385, 20.505], [9.201, 3.597, 20.956], [9.253, 4.876, 19.096], [7.162, 7.603, 20.307], [9.091, 10.467, 24.637], [3.835, 2.365, 22.628], [5.375, 4.946, 19.23], [0.343, 4.893, 22.824], [2.092, 10.466, 24.638], [2.051, 3.477, 20.962], [5.589, 2.408, 24.583], [3.486, 8.677, 18.75], [4.098, 7.485, 20.356], [2.094, 5.215, 24.639], [3.842, 1.114, 24.212], [9.088, 2.408, 24.583], [3.842, 4.892, 22.824], [5.589, 7.658, 24.585], [9.092, 3.779, 23.111], [3.813, 3.535, 18.896], [7.342, 1.115, 24.21], [3.841, 10.141, 22.824], [7.381, 1.177, 18.939], [5.595, 6.053, 20.952], [5.591, 9.029, 23.113], [3.672, 2.297, 20.5], [7.337, 2.368, 22.627], [5.548, 3.174, 20.876], [9.077, 10.344, 19.216], [9.092, 5.217, 24.637], [9.176, 8.929, 20.935], [7.342, 4.894, 22.821], [2.334, 6.89, 14.052], [3.408, 4.755, 16.485], [6.796, 5.139, 10.773], [5.056, 9.037, 15.31], [5.59, 8.824, 20.95], [6.141, 1.728, 13.237], [9.742, 0.252, 14.855], [10.088, 8.39, 15.572], [5.63, 9.881, 17.875], [3.425, 7.416, 16.335], [1.214, 1.424, 13.968], [1.355, 3.023, 16.795], [1.754, 4.126, 14.514], [5.174, 5.746, 14.917], [7.336, 4.064, 19.251], [7.332, 2.647, 16.763], [9.618, 7.432, 13.302]]}, "structure_after_r2SCAN": {"cell_angstrom": [10.5, 10.5, 30.0], "elements": "Si O O Si Si O O O O Si O O O Si O Si O Si O O O O Si O Si Si Si Si O O Si O O O Si Si Si Si O O O O Si O O O Si O O O O O O O O Si O O O O O O O O O Si O Si O Si O Si O O O Hf O O Hf O Hf Hf Hf O O Hf Hf O Hf O O O Hf O Hf O O O O O Hf Hf O O Hf O Hf O O O O O O Hf Hf O O Hf O O O O O Hf O Hf O O O Hf O Hf O O O Hf Hf O O Hf O O O O O Sr O O Ba Sr O Ba Ba O O Ba O O Sr Sr", "tags": "0111101011101010110111000111001100110100100001010011111111011110001000012122112121212112222112111121222122111121111221221211222222122112121121211111111111111111", "positions_angstrom": [[6.169, 8.598, 8.743], [9.368, 9.75, 12.577], [9.769, 3.258, 9.706], [10.046, 10.11, 11.198], [6.353, 6.35, 13.877], [3.147, 6.063, 6.984], [5.294, 3.126, 15.198], [7.966, 6.501, 6.24], [5.521, 8.155, 10.194], [6.42, 9.188, 14.37], [8.338, 2.813, 14.341], [3.481, 0.656, 8.403], [8.798, 3.879, 11.943], [1.668, 5.991, 7.674], [7.31, 10.432, 14.819], [1.436, 3.488, 6.374], [1.041, 0.239, 11.517], [1.537, 1.504, 12.412], [7.749, 8.847, 8.934], [9.708, 1.331, 17.128], [4.99, 1.214, 10.413], [1.232, 7.589, 11.685], [9.06, 3.06, 6.72], [9.16, 4.525, 7.365], [2.323, 1.757, 8.591], [10.214, 3.82, 11.141], [10.508, 2.734, 17.327], [1.542, 6.304, 10.692], [2.502, 4.258, 5.361], [5.231, 5.897, 5.584], [8.829, 7.881, 9.718], [7.361, 5.163, 13.469], [0.892, 1.212, 9.112], [1.892, 6.64, 9.153], [5.283, 8.25, 11.814], [8.709, 4.176, 13.614], [6.396, 6.218, 6.727], [2.65, 7.263, 12.537], [6.425, 4.864, 7.665], [9.197, 1.808, 7.754], [0.801, 2.898, 11.855], [5.918, 7.503, 7.583], [6.14, 3.351, 7.088], [2.119, 2.193, 7.038], [5.834, 2.175, 8.157], [2.994, 2.838, 9.635], [3.899, 4.96, 6.011], [6.067, 9.368, 12.696], [10.445, 3.09, 5.78], [4.702, 3.563, 6.339], [2.888, 5.907, 11.543], [3.129, 1.867, 12.112], [3.706, 8.42, 12.109], [0.324, 5.281, 10.856], [5.674, 6.763, 12.426], [4.017, 2.501, 10.894], [5.049, 3.601, 11.361], [9.192, 0.785, 10.359], [7.493, 2.953, 6.205], [5.863, 7.131, 18.768], [8.265, 7.09, 10.979], [10.065, 8.876, 10.098], [9.97, 5.055, 13.977], [9.209, 6.753, 8.571], [0.376, 6.528, 6.753], [5.028, 0.92, 8.822], [7.177, 7.674, 14.351], [9.854, 1.72, 9.236], [5.696, 10.062, 8.322], [9.309, 6.097, 7.123], [1.32, 4.409, 7.734], [4.987, 4.503, 15.944], [7.435, 10.189, 22.749], [7.87, 8.947, 18.747], [2.181, 2.453, 24.514], [5.685, 3.825, 23.039], [3.507, 5.994, 19.137], [0.423, 3.301, 18.879], [3.937, 6.408, 24.142], [2.156, 8.551, 20.865], [2.185, 3.823, 23.042], [2.329, 10.116, 19.504], [9.184, 9.075, 23.042], [3.911, 0.817, 19.155], [5.688, 5.263, 24.565], [7.599, 2.503, 20.436], [0.195, 7.504, 20.469], [7.434, 7.663, 22.558], [0.437, 6.41, 24.142], [0.432, 7.662, 22.557], [9.185, 7.704, 24.515], [8.87, 6.385, 17.742], [10.372, 7.386, 17.126], [5.687, 10.513, 24.565], [2.19, 4.689, 18.216], [2.218, 0.964, 21.023], [1.328, 6.069, 16.907], [9.395, 3.903, 17.124], [2.182, 7.703, 24.517], [0.73, 5.834, 19.434], [2.184, 9.074, 23.043], [7.437, 6.41, 24.141], [3.93, 7.662, 22.558], [0.645, 0.625, 19.101], [0.435, 1.16, 24.14], [0.435, 10.187, 22.751], [0.539, 2.116, 20.572], [5.989, 4.723, 17.175], [9.198, 1.141, 20.725], [0.314, 8.617, 18.707], [0.431, 2.411, 22.555], [8.917, 6.433, 20.417], [9.295, 3.638, 20.877], [9.335, 4.921, 19.024], [7.257, 7.65, 20.243], [9.185, 10.513, 24.565], [3.928, 2.411, 22.556], [5.467, 4.991, 19.168], [0.437, 4.939, 22.752], [2.186, 10.512, 24.566], [2.138, 3.534, 20.869], [5.682, 2.454, 24.511], [3.567, 8.724, 18.691], [4.189, 7.537, 20.297], [2.188, 5.262, 24.567], [3.935, 1.16, 24.14], [9.182, 2.454, 24.511], [3.935, 4.938, 22.752], [5.683, 7.704, 24.513], [9.185, 3.825, 23.039], [3.908, 3.579, 18.827], [7.436, 1.161, 24.138], [3.934, 10.187, 22.752], [7.472, 1.209, 18.88], [5.694, 6.111, 20.875], [5.684, 9.075, 23.041], [3.767, 2.349, 20.433], [7.43, 2.414, 22.555], [5.639, 3.232, 20.805], [9.17, 10.385, 19.166], [9.186, 5.263, 24.565], [9.265, 8.973, 20.872], [7.436, 4.94, 22.749], [2.385, 6.929, 14.034], [3.488, 4.815, 16.445], [6.811, 5.168, 10.791], [5.101, 9.077, 15.234], [5.685, 8.879, 20.869], [6.166, 1.768, 13.23], [9.781, 0.282, 14.836], [10.154, 8.43, 15.521], [5.727, 9.897, 17.836], [3.491, 7.47, 16.331], [1.246, 1.441, 13.951], [1.455, 3.074, 16.723], [1.852, 4.178, 14.479], [5.243, 5.813, 14.891], [7.432, 4.09, 19.168], [7.41, 2.698, 16.74], [9.672, 7.442, 13.315]]}, "run_times": ["melt and quench of 2 cells with the learned potential PET-MAD, 64 runs (160 atoms): 2,020 to 5,320 s each on 4 vCPUs (AMD EPYC, Intel Xeon).", "r²SCAN relaxation, 127 runs (160 atoms): 115 to 1,219 s each on 16 vCPUs (AMD EPYC, Intel Xeon).", "HSE06 single point, 4 runs (160 atoms): 393 to 486 s each on 16 vCPUs (AMD EPYC)."]}